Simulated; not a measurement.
{"formula": "Ca2Pd2Pt", "space_group": "C2/c", "property": "optical response and colour of a metal", "method": {"name": "r²SCAN", "program": "dft", "known_error": "In our tests on 21 metals, its reflectance near 633 nm missed the measured one by 4 percentage points in the median, but by 19 to 28 in copper, TiN and AuAl₂, and in an earlier test by 38 in VN."}, "notes": ["The spectrum is that of independent particles, without local fields or spin–orbit coupling. The free electrons' damping isn't calculated, but taken as 0.1 eV. The transitions between bands are smeared by 0.1 eV, and their lifetimes, which would smooth peaks and dips, are left out.", "A reflectance is a flat surface's at normal incidence, and the colour is that of its mirror reflection in daylight. They and ε are means over polarisations. The film is free-standing and has that mean ε, and the sunlight is AM1.5G. The sphere is far smaller than the wavelength, and a value for a range is a mean over photon energy.", "The lowest plasmon is taken as the first energy at which ε₁ rises through zero with an ε₂ under 2, or under 5 if that zero is sharp. The strongest peak of energy loss can lie far higher. Over 8 eV ε₁ often grazes zero, so the plasmon can be many eV wide, and another zero could have counted. Its energy hasn't been tested against measurement."], "structure": {"cell": {"a": 9.455, "b": 5.564, "c": 8.099, "beta": 105.62}, "sites": [["Ca", "8f", 0.151, 0.1366, 0.1516], ["Pd", "8f", 0.1272, 0.3741, 0.4971], ["Pt", "4e", 0, 0.6955, 0.25]], "relaxed_in": "r²SCAN", "starting_structure": "a calculated one from the Alexandria database"}, "values": {"unscreened_plasma_energy_of_free_electrons_eV": 3.08, "least_unscreened_plasma_energy_over_polarisations_eV": 2.66, "polarisation_of_plasmon_and_onset": "in the direction in which the crystal conducts best", "lowest_plasmon_eV": 8.05, "interband_onset_eV": null, "reflectance_percent": {"450 nm": 49, "550 nm": 48, "633 nm": 49, "650 nm": 50}, "permittivity_at_633_nm": {"ε1": -0.66, "ε2": 15}, "interband_ε2": {"0.5 eV": 38, "0.75 eV": 32, "1 eV": 27, "1.25 eV": 24, "1.5 eV": 19, "2 eV": 14, "3 eV": 11, "5 eV": 7.0}, "plasmonic_quality_−ε1/ε2_at_633_nm": 0.04, "colour_CIELAB": {"L*": 75, "a*": 1, "b*": -1, "C*": 1}, "sunlight_absorbed_by_an_opaque_piece_percent": 47, "daylight_through_a_10_nm_film_percent": 31, "width_of_hyperbolic_range_eV": 0.0, "absorption_of_a_small_sphere_in_water_um2_per_um3": {"400 to 700 nm": 19, "700 to 1350 nm": 6.5}, "mean_interband_ε2_from_800_to_2500_nm": 27}, "ground_state": {"method": "r²SCAN", "program": "dft", "energy_above_hull_meV_per_atom": 55, "magnetic_order": "none"}, "notes_on_the_results": {"notes": ["The free electrons' plasma energy is 3.08 eV (3.7 at 31° from c, 2.8 along b and 2.7 at 47° from a). The plasmon is given for light polarised in the direction in which the crystal conducts best. With the transitions between bands, the lowest plasmon lies at 8.05 eV, where that polarisation's ε₁ rises through zero and ε₂, with the free electrons' part, is 1.8.", "For light polarised in the direction in which the crystal conducts best, the ε₂ of the transitions between bands is already over 1 at 0.3 eV, the lowest energy that is looked at, so no onset is given. A clear window, in which it stays under 1 just above the plasmon, is looked for only where the plasmon lies under 5 eV.", "At 633 nm, by axis, ε is −6.1 + 19i along c, 1.4 + 13i perpendicular to the bc plane and 2.7 + 13i along b. Depending on the polarisation, the reflectance runs from 43 to 60%, a contrast of 17 points.", "The absorption of a small sphere of it in water has no strong, clear peak between 0.5 and 5 eV, but rises to 81 μm² per μm³ by 5 eV. The sphere's plasmon needs ε₁ near −3.5 and a small ε₂.", "From 0.45 eV to 2.85 eV, ε₁ is negative for one polarisation and positive for another, and that is the widest of several such stretches. But to count as hyperbolic it has to be larger in size than ε₂ in both, and no such range is 0.05 eV wide. Within that stretch it comes nearest at 0.64 eV, where ε is −26 + 42i at 30° from c and 14 + 39i at 46° from a.", "The remaining notes are on the crystal's structure and ground state.", "Another structure of this formula, one from Alexandria in space group Immm, lies 23 meV per atom below the crystal."]}, "run_times": {"this_property": ["r²SCAN single point with independent-particle optics (10 atoms, 300 k-points, 150-point k-mesh for the optics, 185 bands, k·p interpolation between the k-points): 1.8 min on 16 vCPUs (Intel Xeon)."]}}